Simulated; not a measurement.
{"formula": "V2SiO7", "space_group": "Pa-3", "property": "elastic stiffness", "method": {"name": "r²SCAN, from the stresses under strains of about 1% with the atoms relaxed, at 0 K", "program": "dft", "known_error": "In our tests of r²SCAN on semiconductors and insulators without moments, the bulk modulus was typically 6% from the measured one (167 crystals), and the shear modulus 4%, mostly too high (57)."}, "notes": ["The constants are the independent ones, in Voigt's notation.", "The first three moduli are a polycrystal's, as Hill's means of Reuss's and Voigt's bounds, and they give the sound speeds and the Debye temperature. The hydrostatic bulk modulus is a single crystal's, in the limit of zero pressure. The minimum conductivity is Cahill's estimate of what vibrations alone would carry in the same solid fully disordered, at high temperature, and isn't the crystal's.", "An elastically stable crystal can still have unstable vibrations.", "The remaining notes are on the crystal's structure and ground state.", "In our tests on thirteen oxides of pentavalent V, the gap in r²SCAN was from 13% narrower than the measured one to 30% wider, and more often wider."], "values": {"bulk_modulus_GPa": 69.8, "shear_modulus_GPa": 51.7, "young_modulus_GPa": 124, "poisson_ratio": 0.2, "elastically_stable": true, "elastic_constants_GPa": {"C11": 157, "C12": 26.4, "C44": 44.3}, "density_g_per_cm3": 2.97, "hydrostatic_bulk_modulus_GPa": 69.8, "bulk_modulus_bounds_GPa": [69.8, 69.8], "shear_modulus_bounds_GPa": [50.8, 52.6], "universal_anisotropy_index": 0.18, "bulk_over_shear_modulus": 1.35, "young_moduli_along_x_y_z_GPa": [149, 149, 149], "linear_compressibilities_along_x_y_z_per_TPa": [4.77, 4.77, 4.77], "longitudinal_sound_speed_km_per_s": 6.83, "transverse_sound_speed_km_per_s": 4.17, "mean_sound_speed_km_per_s": 4.61, "debye_temperature_K": 576, "minimum_lattice_thermal_conductivity_W_per_m_K": 1.5}, "structure": {"cell": {"a": 8.146}, "sites": [["V", "8c", 0.3754, 0.3754, 0.3754], ["Si", "4a", 0, 0, 0], ["O", "4b", 0.5, 0.5, 0.5], ["O", "24d", 0.0635, 0.679, 0.3964]], "relaxed_in": "r²SCAN", "starting_structure": "a calculated one from the Materials Project"}, "ground_state": {"method": "r²SCAN", "program": "dft", "energy_above_hull_meV_per_atom": 57, "magnetic_order": "none"}, "run_times": {"this_property": ["r²SCAN relaxation in a fixed cell for the elastic constants, 3 runs (40 atoms, 32 k-points): from 6 s (1 step) to 40 s (6 steps) on 16 vCPUs (AMD EPYC), summing to 81 s."]}}